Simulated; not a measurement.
{"formula": "Ba2PtO3", "space_group": "Immm", "property": "refractive index and optical absorption", "method": {"name": "r²SCAN by independent particles, moved to HSE06's gap, without excitons, local fields, phonons or spin–orbit coupling", "program": "dft", "known_error": "In our tests on 54 crystals with direct gaps over 1.2 eV, it missed the refractive index measured below the gap by 3% on average, while Abbe numbers were about a quarter too high, and absorption near the edge was often only half the measured."}, "notes": ["If p, d or f levels of Pt form a band edge, spin–orbit coupling mixes them, which can brighten a weak or forbidden transition, though not one that parity forbids, and can shrink the spread between polarisations.", "The onsets share the error of HSE06's gap. We have no test on such crystals, and in our tests on nine compounds of Pd, Pt or Ir without moments, none an oxide, fluoride or chloride, HSE06 missed the measured gap by 0.3 eV on average, either way.", "Coordinates of k are in the reciprocal axes of the conventional cell."], "caution": "Some of these results are doubtful; see the notes after them.", "values": {"refractive_index_at_long_wavelengths": 2.25, "electronic_permittivity": 5.05, "refractive_index_at_589_nm": 2.4, "refractive_index_at_589_nm_by_polarisation": {"along a": 2.28, "along b": 2.5, "along c": 2.41}, "birefringence_at_long_wavelengths": 0.116, "birefringence_at_589_nm": 0.218, "abbe_number": null, "onset_of_direct_absorption_at_1_per_μm_eV": 2.33, "onset_above_band_gap_eV": 0.65, "onset_of_direct_absorption_at_10_per_μm_eV": 3.57, "direct_absorption_at_589_nm_per_μm": 0.31, "efficiency_of_an_ideal_solar_cell_0.5_μm_thick_by_direct_absorption_percent": 12.9}, "structure": {"cell": {"a": 3.903, "b": 4.079, "c": 13.294}, "sites": [["Ba", "4i", 0, 0, 0.3548], ["Pt", "2a", 0, 0, 0], ["O", "2d", 0.5, 0, 0.5], ["O", "4i", 0, 0, 0.1554]], "relaxed_in": "r²SCAN", "starting_structure": "a calculated one, made by putting other elements into a structure from the Materials Project or the Crystallography Open Database and relaxing it with the learned potential PET-OMat"}, "ground_state": {"method": "r²SCAN", "program": "dft", "energy_above_hull_meV_per_atom": 0, "magnetic_order": "none"}, "notes_on_the_results": {"notes": ["Every transition is moved up by 0.86 eV, which makes the least direct gap 1.93 eV, as in HSE06. The band gap in HSE06 is 1.68 eV, and without phonons nothing is absorbed between the two.", "The transition across r²SCAN's least direct gap, at the zone-boundary point k = (0.5, 0.5, 0), is weak: its Kane energy 2|p|²/m is 0.06 eV, as a mean over polarisations (0.00 along a, 0.00 along b and 0.19 along c). The first transition at that point whose mean Kane energy is 1 eV or more lies 1.65 eV higher.", "Direct absorption that is under 1 per μm, but can still matter in a thick piece, begins at the least direct gap of 1.93 eV.", "Some polarisation reaches 1 per μm at 2.31 eV, and at 3.34 eV all of them do, a spread of 1.03 eV. By axis, it is first reached at 3.34 eV along a, 2.31 eV along b and 2.85 eV along c.", "Up to 9 eV, the mean ε₂, smoothed, has 5 peaks, of which the lowest in energy and the most prominent are 0.77 at 2.5 eV, 3.0 at 4.0 eV, 5.3 at 6.3 eV and 7.2 at 7.3 eV.", "Light of 589 nm lies above the direct gap, so the index there is the real part of a complex one, which we haven't tested and which can change fast with the wavelength. The mean index rises by 0.0505 from 656 to 486 nm, for an Abbe number of 27.7, which doesn't count, since the crystal absorbs at or near those wavelengths.", "Sunlight (AM1.5G) offers 23.0 mA/cm² above the band gap of 1.68 eV, of which a film 500 nm thick on a mirror, with no reflection at its front, absorbs 10.3 by direct transitions. With only the radiative loss of a perfect absorber with that gap, a film's efficiency would be 12.9%.", "Spin–orbit coupling, which is left out, narrows the least direct gap by 0.15 eV, and may move the onsets by as much.", "The remaining notes are on the crystal's structure and ground state.", "In r²SCAN, a gap as narrow as this crystal's is often half the real one, or less."]}, "run_times": {"this_property": ["HSE06 single point with band energies (6 atoms, 147 k-points, bands at 7 k-points): 16 s on 16 vCPUs (AMD EPYC).", "r²SCAN single point with independent-particle optics, 2 runs (6 atoms, 336 k-points): 8 s (1 k-point for the optics, 24 empty bands) and 5.2 min (37 empty bands) on 4 vCPUs (AMD EPYC).", "Together these used 25 vCPU-minutes."]}}